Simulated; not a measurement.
{"material": "amorphous Si₃₅B₃₄Al₃₁ oxynitride with 33% N", "family": "silicate glasses and oxynitrides", "design": {"base": "Si", "second": "Al", "second_percent": 31, "third": "B", "third_percent": 34, "fourth": null, "fourth_percent": 0, "nitrogen": 33}, "nominal_atomic_percent": {"Al": 12.72, "B": 13.95, "N": 19.46, "O": 39.52, "Si": 14.36}, "method": "One cell of this glass, which learned potentials quenched from the melt and DFT then relaxed. One cell's values scatter about the glass's. Springs kept the hot anions from pairing. So fast a quench leaves more disorder than a real glass has, and the composition may really crystallise or unmix. VASP then calculated the cells in r²SCAN+rVV10 at one k-point, without spin. A cell counts as relaxed if no force is over 0.15 eV/Å. A learned potential proposes how the ions follow a strain or a field, and directions in which it slides are pinned. That can leave one cell's modulus a fifth too high. The moduli are Voigt's averages, an upper bound. Neighbours are counted within 1.32 times the cation's usual distance to its three nearest anions, and their means are over the cations. The mean bond length averages each kind of bond's median. The formation energy is from the elements' crystals and molecules, whose runs had their own cutoff and k-meshes, with no correction. The electrons' responses are plain r²SCAN's. The spectrum is of independent electrons on a finer mesh, with the empty bands raised by HSE06's shift. Tauc's line is fitted where α is 30,000 to 200,000 per cm, and no gap is given where it ends well below the cells' lowest transitions. The index is at 633 nm, from ε∞ in a finite field, with that spectrum's dispersion.", "check_against_measurements": {"summary": "Against measurements on dense films and bulk glasses of oxides and oxynitrides, this method's mean error, and its root-mean-square error in a change, were: density 1% low and 5% (45 cases); Young's modulus 18% low and 21% (29 cases); index 1% high and 3% (34 cases); dielectric constant κ 3% low and 37% (76 cases); Tauc gap 13% low and 23% (31 cases, and 1 with no value). Over amorphous materials of all sorts, they were 1% high and 2% for 50 bond lengths, and 1% high and 13% for 53 coordination numbers. No formation energy or thermal conductivity was compared.", "properties": {"density": {"bar": "met", "least_change_taken_as_resolved": "12%"}, "Young's modulus": {"bar": "missed, with an error in a change of 21% (23% among films), against a bar of 11% and 64% for predicting no change", "least_change_taken_as_resolved": "26%"}, "refractive index": {"bar": "missed, with an error in a change of 4.1% among films, against a bar of 3.5% and 19% for predicting no change", "least_change_taken_as_resolved": "7%"}, "dielectric constant κ": {"bar": "missed, with an error in a change of 37% (45% among films), against a bar of 15% and 90% for predicting no change", "least_change_taken_as_resolved": "45%"}, "Tauc gap": {"bar": "missed, with an error in a change of 23%, against a bar of 9% and 39% for predicting no change", "least_change_taken_as_resolved": "26%"}, "mean bond length": {"bar": "missed, with an error in a change of 2.7% among films, against a bar of 2% and 22% for predicting no change", "least_change_taken_as_resolved": "4%"}, "mean coordination number": {"bar": "missed, with an error in a change of 13% (15% among films), against a bar of 10% and 69% for predicting no change", "least_change_taken_as_resolved": "17%"}}}, "caution": "Some of these results are doubtful; see the notes after them.", "atoms_in_the_cell": {"Al": 12, "B": 13, "N": 19, "O": 37, "Si": 14}, "density_g_per_cm3": 2.604, "youngs_modulus_gpa": 138.42, "mean_coordination": 3.795, "mean_bond_length_angstrom": 1.668, "formation_energy_ev_per_atom": -2.227, "static_dielectric_constant": 6.172, "refractive_index": 1.703, "tauc_gap_ev": 5.4, "bulk_modulus_gpa": 94.287, "shear_modulus_gpa": 55.133, "electronic_dielectric_constant": 2.846, "hse06_gap_between_levels_at_gamma_ev": 4.452, "failures": [], "structure_from_the_learned_potential": {"cubic_cell_side_angstrom": 10.345, "positions_angstrom": {"Al": [[0.81, 2.31, 7.352], [0.991, 9.641, 6.236], [1.459, 4.645, 5.809], [9.086, 3.691, 3.553], [8.406, 9.193, 0.263], [0.368, 6.547, 0.514], [2.961, 6.873, 6.596], [3.338, 6.964, 9.778], [4.818, 7.21, 3.644], [6.724, 9.458, 6.717], [3.304, 8.796, 2.062], [2.681, 1.723, 9.998]], "B": [[4.831, 0.748, 5.205], [10.232, 7.027, 6.443], [9.139, 1.043, 6.666], [7.091, 5.666, 9.715], [0.089, 4.758, 8.689], [4.024, 8.805, 5.788], [1.8, 0.109, 1.566], [7.806, 6.43, 7.336], [10.024, 10.308, 8.693], [0.925, 8.685, 10.218], [4.763, 2.596, 4.85], [4.316, 4.345, 6.392], [4.74, 10.094, 9.019]], "N": [[7.573, 4.956, 0.56], [1.286, 1.212, 0.891], [10.319, 0.456, 7.377], [9.771, 3.447, 1.854], [9.069, 6.164, 6.686], [6.941, 7.583, 7.197], [7.39, 5.293, 8.344], [3.728, 1.574, 4.738], [0.307, 4.213, 7.501], [5.87, 6.428, 2.333], [7.987, 0.361, 6.162], [6.889, 8.954, 1.233], [5.908, 1.742, 5.029], [5.763, 9.438, 8.474], [4.115, 2.693, 0.455], [6.291, 6.887, 9.856], [5.03, 9.784, 5.748], [10.086, 5.181, 9.899], [8.741, 0.18, 9.414]], "O": [[1.761, 3.674, 0.715], [10.037, 4.361, 4.957], [2.715, 8.765, 6.318], [2.695, 0.0, 2.578], [9.437, 2.39, 6.587], [3.748, 0.252, 9.586], [1.601, 7.395, 9.837], [7.275, 10.197, 3.657], [0.997, 6.196, 2.039], [1.692, 2.821, 5.817], [7.875, 4.913, 3.303], [2.054, 2.163, 8.498], [1.19, 6.453, 6.494], [0.715, 9.542, 9.169], [4.555, 3.931, 5.099], [7.019, 2.383, 8.234], [1.504, 2.522, 3.262], [4.976, 8.889, 2.985], [5.966, 3.535, 2.15], [3.115, 7.303, 3.029], [5.182, 4.051, 7.393], [7.619, 4.015, 6.192], [9.049, 2.821, 9.705], [8.478, 2.149, 4.028], [10.187, 8.344, 6.204], [3.51, 5.306, 10.011], [4.099, 7.273, 8.171], [3.189, 5.091, 6.66], [3.402, 4.882, 2.219], [4.326, 7.44, 5.395], [6.839, 1.727, 0.339], [1.268, 0.386, 4.936], [4.235, 7.998, 0.656], [1.699, 9.122, 1.015], [2.079, 5.366, 4.364], [9.846, 8.145, 0.401], [5.382, 0.891, 2.108]], "Si": [[6.787, 4.963, 2.153], [3.321, 4.156, 0.763], [6.784, 3.862, 7.572], [9.071, 4.05, 0.44], [0.943, 2.655, 1.727], [2.292, 5.85, 2.905], [7.466, 1.147, 4.705], [7.887, 1.721, 9.463], [6.211, 9.915, 2.499], [5.88, 7.553, 1.035], [2.041, 1.746, 4.595], [5.547, 2.257, 1.224], [9.22, 4.382, 6.372], [5.76, 7.699, 8.409]]}}, "structure_relaxed_by_dft": {"cubic_cell_side_angstrom": 10.304, "positions_angstrom": {"Al": [[0.842, 2.305, 7.321], [0.966, 9.608, 6.205], [1.448, 4.639, 5.799], [9.068, 3.693, 3.532], [8.368, 9.141, 0.266], [0.36, 6.517, 0.52], [2.932, 6.861, 6.567], [3.338, 6.945, 9.736], [4.794, 7.17, 3.642], [6.699, 9.429, 6.685], [3.298, 8.763, 2.056], [2.688, 1.709, 9.953]], "B": [[4.818, 0.762, 5.174], [10.163, 6.996, 6.426], [9.102, 1.067, 6.64], [7.046, 5.635, 9.671], [0.098, 4.74, 8.656], [3.994, 8.798, 5.766], [1.789, 0.106, 1.561], [7.756, 6.391, 7.282], [9.994, 10.269, 8.657], [0.93, 8.64, 10.169], [4.75, 2.606, 4.808], [4.281, 4.323, 6.373], [4.728, 10.055, 9.008]], "N": [[7.514, 4.912, 0.553], [1.275, 1.199, 0.872], [10.286, 0.492, 7.352], [9.724, 3.427, 1.825], [9.023, 6.11, 6.661], [6.909, 7.556, 7.145], [7.329, 5.258, 8.304], [3.715, 1.581, 4.698], [0.334, 4.189, 7.477], [5.831, 6.39, 2.323], [7.957, 0.384, 6.148], [6.862, 8.926, 1.243], [5.896, 1.763, 4.995], [5.757, 9.419, 8.446], [4.12, 2.678, 0.444], [6.293, 6.882, 9.818], [5.013, 9.763, 5.734], [10.014, 5.177, 9.847], [8.706, 0.161, 9.368]], "O": [[1.76, 3.65, 0.663], [10.007, 4.354, 4.932], [2.682, 8.757, 6.295], [2.673, 0.003, 2.584], [9.402, 2.423, 6.562], [3.726, 0.216, 9.594], [1.606, 7.344, 9.796], [7.257, 10.165, 3.654], [0.963, 6.139, 2.051], [1.694, 2.82, 5.781], [7.853, 4.908, 3.299], [2.102, 2.139, 8.438], [1.172, 6.434, 6.487], [0.729, 9.486, 9.108], [4.525, 3.943, 5.069], [6.962, 2.348, 8.214], [1.5, 2.531, 3.228], [4.957, 8.846, 2.988], [5.944, 3.503, 2.186], [3.101, 7.264, 2.994], [5.131, 3.978, 7.368], [7.562, 3.982, 6.156], [9.019, 2.803, 9.632], [8.485, 2.142, 4.009], [10.115, 8.319, 6.204], [3.554, 5.294, 9.978], [4.088, 7.264, 8.133], [3.167, 5.081, 6.66], [3.372, 4.825, 2.223], [4.294, 7.42, 5.374], [6.838, 1.715, 0.373], [1.233, 0.395, 4.903], [4.226, 7.986, 0.643], [1.701, 9.074, 1.011], [2.095, 5.371, 4.376], [9.812, 8.107, 0.397], [5.338, 0.878, 2.113]], "Si": [[6.754, 4.938, 2.153], [3.321, 4.132, 0.749], [6.735, 3.824, 7.543], [9.019, 4.027, 0.415], [0.933, 2.649, 1.694], [2.274, 5.815, 2.9], [7.448, 1.165, 4.687], [7.854, 1.693, 9.426], [6.188, 9.873, 2.505], [5.862, 7.528, 1.039], [2.034, 1.743, 4.557], [5.532, 2.24, 1.238], [9.178, 4.309, 6.353], [5.747, 7.679, 8.375]]}}, "notes_on_the_results": {"known_limit": "Over the 6 cells of amorphous Si₃₅B₃₄Al₃₁ oxynitride with 33% N, 7 of the 83 B atoms have only two neighbours. The learned potential's fast quench often leaves such atoms, so boron's coordination here, and the properties that depend on it, needn't be a real glass's."}, "run_times": ["melt and quench on the learned potential PET-MAD-S 1.6 (with VASP's single points, to correct its pressure), 6 runs (95 to 100 atoms): 10,818 to 11,290 s each on 4 vCPUs (AMD EPYC).", "r²SCAN+rVV10 relaxation in VASP, 6 runs (95 to 100 atoms): 221 to 497 s each on 16 vCPUs (AMD EPYC).", "r²SCAN response to a field in VASP, 4 runs (95 to 100 atoms): 501 to 1,860 s each on 16 vCPUs (AMD EPYC, Intel Xeon).", "r²SCAN+rVV10 force constants in VASP, 4 runs (95 to 100 atoms): 443 to 1,214 s each on 16 vCPUs (AMD EPYC).", "r²SCAN+rVV10 elastic constants in VASP, 6 runs (95 to 100 atoms): 555 to 897 s each on 16 vCPUs (AMD EPYC, Intel Xeon).", "HSE06 levels in VASP, 4 runs (95 to 100 atoms): 84 to 126 s each on 16 vCPUs (AMD EPYC, Intel Xeon).", "r²SCAN optical spectrum in VASP, 4 runs (95 to 100 atoms): 283 to 681 s each on 16 vCPUs (AMD EPYC, Intel Xeon)."]}